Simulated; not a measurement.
{"formula": "BaP2O6", "space_group": "P2_12_12_1", "property": "Bader charges", "method": {"name": "r²SCAN, with Bader's analysis of the density", "program": "our DFT code", "known_error": "In our tests on over 100 crystals, our DFT code's and VASP's mean charges of an element differed by 0.01 e in the median, and by about 0.3 e at most, in perchlorates, where our DFT code's match a calculation with all the electrons."}, "notes": ["Sites are numbered by element in the order of the structure's list, and are given only where an element's atoms differ by 0.05 e or more.", "A Bader charge is not an oxidation state: in a salt it's usually smaller, and in an alloy it also counts how the atoms share the space.", "Our own script averages the atoms' charges, and gives any maximum of the density on a bond between two like atoms of a non-metal or metalloid to those atoms.", "The remaining notes are on the crystal's structure and ground state.", "The gap in r²SCAN is typically 20 to 30% too narrow, by our tests."], "values": {"mean_charges_e": {"Ba": 1.73, "P": 3.85, "O": -1.57}, "charges_of_unlike_sites_e": {"O1": -1.55, "O2": -1.55, "O3": -1.55, "O4": -1.56, "O5": -1.61, "O6": -1.61}, "mean_basin_volumes_Å3": {"Ba": 24.3, "P": 2.9, "O": 16.0}}, "structure": {"cell": {"a": 4.511, "b": 8.35, "c": 13.434}, "sites": [["Ba", "4a", 0.0107, 0.0554, 0.124], ["P", "4a", 0.0368, 0.3234, 0.6536], ["P", "4a", 0.0412, 0.9711, 0.3952], ["O", "4a", -0.0003, 0.868, 0.7402], ["O", "4a", 0.0249, 0.882, 0.2994], ["O", "4a", 0.0309, 0.66, 0.8829], ["O", "4a", 0.0384, 0.3814, 0.0127], ["O", "4a", 0.1319, 0.6391, 0.1155], ["O", "4a", 0.1342, 0.9558, 0.9154]], "relaxed_in": "r²SCAN", "starting_structure": "a measured one from the Crystallography Open Database"}, "ground_state": {"method": "r²SCAN", "program": "our DFT code", "energy_above_hull_meV_per_atom": 0, "magnetic_order": "none"}, "run_times": {"this_property": ["Our DFT code, r²SCAN single point with Bader charges (36 atoms, 72 k-points): 36 s on 16 vCPUs (AMD EPYC)."]}}